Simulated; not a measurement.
{"formula": "CaAl2Si2O8", "space_group": "P-1", "property": "point defect", "of": {"defect": "P on Si's site", "site": ["Si", "2i", 0.4762, 0.7462, 0.9544]}, "method": {"name": "r²SCAN supercell at one k-point, searched from several starting structures in PBEsol, corrected for its size, and set against HSE06's band edges", "program": "VASP 6.6.1, with our DFT code for the band edges and the permittivity, and pydefect 0.10.1 for the correction"}, "notes": ["The remaining notes are on the crystal's structure and ground state.", "The gap in r²SCAN is typically 20 to 30% too narrow, by our tests."], "caution": "Some of these results are doubtful; see the notes after them.", "values": {"host_band_gap_eV": 6.72, "stable_charges": null, "transition_levels": [{"charges": "+1/0", "above_valence_band_eV": null, "below_conduction_band_eV": null}, {"charges": "0/-1", "above_valence_band_eV": null, "below_conduction_band_eV": null}], "formation_energy_with_fermi_level_at_valence_band_top_eV": {"+1": -3.54, "0": null, "-1": 8.02}, "formation_energy_with_fermi_level_in_mid_gap_eV": -0.18, "growth_for_these_energies": {"favours_the_defect": "most", "chemical_potentials_from_elements_at_0_K_eV": {"P": 0.0, "Si": -1.73}, "in_equilibrium_with": ["elemental P", "solid SiO₂ from the Materials Project", "solid Al₂SiO₅ from the Materials Project", "solid Ca₃Al₂Si₃O₁₂ from the Materials Project", "solid Ca₃(PO₄)₂ from the Materials Project"]}, "unpaired_electrons": {"+1": 0, "0": 1, "-1": 0}}, "structure": {"cell": {"a": 8.149, "b": 8.765, "c": 9.474, "alpha": 89.68, "beta": 82.3, "gamma": 84.89}, "sites": [["Ca", "2i", 0.1892, 0.0816, 0.0767], ["Ca", "2i", 0.2677, 0.4224, 0.5], ["Al", "2i", 0.0238, 0.7778, 0.555], ["Al", "2i", 0.1114, 0.7278, 0.0475], ["Al", "2i", 0.3802, 0.4324, 0.8101], ["Al", "2i", 0.4997, 0.0598, 0.3112], ["Si", "2i", 0.0016, 0.4458, 0.2061], ["Si", "2i", 0.1064, 0.07, 0.706], ["Si", "2i", 0.4044, 0.7607, 0.4459], ["Si", "2i", 0.4762, 0.7462, 0.9544], ["O", "2i", 0.0066, 0.0651, 0.331], ["O", "2i", 0.0088, 0.7002, 0.8982], ["O", "2i", 0.026, 0.12, 0.8703], ["O", "2i", 0.0664, 0.3778, 0.3531], ["O", "2i", 0.089, 0.2071, 0.5901], ["O", "2i", 0.1337, 0.5592, 0.1377], ["O", "2i", 0.1828, 0.4658, 0.7539], ["O", "2i", 0.2282, 0.6983, 0.5108], ["O", "2i", 0.2924, 0.8255, 0.0217], ["O", "2i", 0.295, 0.0102, 0.7122], ["O", "2i", 0.3725, 0.9148, 0.3596], ["O", "2i", 0.3955, 0.2802, 0.9289], ["O", "2i", 0.4329, 0.1314, 0.1536], ["O", "2i", 0.4455, 0.5958, 0.8723], ["O", "2i", 0.4748, 0.2154, 0.4325], ["O", "2i", 0.4974, 0.3887, 0.6414]], "relaxed_in": "r²SCAN", "starting_structure": "a calculated one from the Materials Project"}, "ground_state": {"method": "r²SCAN", "program": "our DFT code", "energy_above_hull_meV_per_atom": 4, "magnetic_order": "none"}, "notes_on_the_results": {"notes": ["Charges from +1 to −1 were calculated, in a supercell of 104 atoms whose images lie 11.4 Å apart. There, at one mean-value k-point, away from Γ, VASP relaxed 14 defect structures with PBEsol, and then, with r²SCAN, the best at each charge that the defect held. A relaxation stops, often at its first step in the second functional, once it is predicted to gain under 4 meV more in the first or 8 meV in the second, and that gain is counted. One that runs out of steps may have up to 50 meV left. The size correction (after Kumagai and Oba) uses a static permittivity of 5.5 to 10.2 by axis. Of three sites it is on the one that is lowest at a charge of +1, by 0.09 and 0.22 eV in PBEsol. Its other charges were started only there, and on another site its levels may differ. Of the four sites that Si has, only three were calculated.", "Aligned by the mean electrostatic potential, HSE06's valence-band top lies 0.84 eV below r²SCAN's, and its conduction-band bottom 0.27 eV above r²SCAN's, whose gap is 5.61 eV with the supercell's settings. Unless it is said below, a deep level stays put while those edges move, so its depth changes by that edge's shift.", "The charges' crossing (+1/−1) lies 5.78 eV above the valence-band top.", "At a charge of +1, it has 4 O at 1.51 to 1.55 Å, where Si had 4 O at 1.59 to 1.64 Å. At a charge of −1, it has 4 O at 1.63 to 1.97 Å, where Si had 4 O at 1.59 to 1.64 Å, and lies 0.3 Å off the site, and one O atom has moved 1.1 Å off its site. At a charge of 0 the defect has the localised electron. 33% of its orbital is on one P, with 60% in all on three O nearby. The P's 4 bonds to O, of 1.51 to 1.55 Å, lengthen by between 0.05 and 0.18 Å. At one O, the angle between its two bonds closes from 133° to 112°.", "These energies put the crystal 4 meV per atom above its competing phases of other formulas, which is within the functional's error, so it is taken as level with them, which narrows the chemical potentials' range or fixes them.", "The following capture's numbers are only for information, and aren't settled, since the energy of one of its two charges isn't. At a charge of 0 the defect can capture a hole from the valence-band top, which frees 5.24 eV. The atoms then move, by 4.6 amu^½ Å in mass-weighted distance, and give 3.53 eV to phonons, so the emission peaks at 1.71 eV. Of that relaxation, 0.45 eV is the correction for the cell's size, mostly for the ions' polarisation beyond it. The motion and its forces are only those within the cell. By the forces that set off that motion, the phonons' mean energy is 64 meV, and so the Huang–Rhys factor is 56. That makes the band 1.11 eV wide at half its height in the cold, and 1.21 eV at 300 K. The two states' parabolas cross 0.21 eV up, which is the classical barrier to capture without light. Any error in HSE06's gap passes into these energies.", "At a charge of 0 the electron is loosely trapped. In our tests such ones came out up to 1.1 eV deeper than in HSE06, so that charge's energy and levels aren't settled.", "These numbers aren't settled, and are only for information. The charges that came out stable are +1, 0 and −1. With the Fermi level at the valence-band top, the formation energy came out at 1.70 eV at a charge of 0. A localised carrier's energy is from an orbital of the distorted cell without it, and moves with its band edge from r²SCAN to HSE06. Counted from the valence-band top, the runs put the level (+1/0) at 5.24 eV and the level (0/−1) at 6.33 eV.", "O₂ is taken as no richer than at 1000 K and 1 bar, and all else is at 0 K. With the Fermi level less than 3.54 eV above the valence-band top its energy is below zero, so it would form until it had pushed the Fermi level back.", "Only the nearest neighbours are listed, so longer bonds may be left out. HSE06 often makes so wide a gap too narrow, by a few tenths of an eV or, in the widest, by over 2 eV, so levels may lie further from one edge or both than is given, and one just inside the true gap may be missed. The edges' error also passes into the formation energies of charged states, and of those with a shallow or localised carrier.", "Another form of this crystal is 4 meV per atom lower, so this one may be unstable to a distortion that this supercell can't hold."], "on_the_method": {"known_error": "Twenty donors' levels were 0.15 eV from measured ones on average, but the seven deeper than 0.1 eV were 0.4 off and the worst 1.4; formation energies were 0.5 eV off for Schottky and Frenkel pairs, nearly all in halides, and a like calculation of neutral oxygen vacancies was 0.8 eV off."}}, "run_times": {"this_property": ["Our DFT code, r²SCAN single point (52 atoms, 16 k-points): 9 s on 16 vCPUs (AMD EPYC).", "Our DFT code, HSE06 single point (52 atoms, 12 k-points): 2.5 min on 32 vCPUs (AMD EPYC).", "Our DFT code, r²SCAN single point with band energies (52 atoms, 36 k-points, bands at 4 k-points): 17 s on 16 vCPUs (AMD EPYC).", "Our DFT code, r²SCAN DFPT Γ-point phonons, permittivity and Born charges with their ground state (52 atoms, 16 k-points, further k-points of its own for the field's response): 9 s on one H100 GPU.", "pydefect, finite-size charge corrections, 17 runs: 2 to 4 s each on 4 vCPUs, summing to 42 s.", "Its runs, timed or not, include those on the perfect crystal, and any on an element, but not those behind its hull of competing phases."]}}